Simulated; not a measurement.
{"formula": "NiPtIn4", "space_group": "P4/mmm", "property": "optical response and colour of a metal", "method": {"name": "r²SCAN", "program": "dft", "known_error": "In our tests on 21 metals, its reflectance near 633 nm missed the measured one by 4 percentage points in the median, but by 19 to 28 in copper, TiN and AuAl₂, and in an earlier test by 38 in VN."}, "notes": ["The spectrum is that of independent particles, without local fields or spin–orbit coupling. The free electrons' damping isn't calculated, but taken as 0.1 eV. The transitions between bands are smeared by 0.1 eV, and their lifetimes, which would smooth peaks and dips, are left out.", "A reflectance is a flat surface's at normal incidence, and the colour is that of its mirror reflection in daylight. They and ε are means over polarisations. The film is free-standing and has that mean ε, and the sunlight is AM1.5G. The sphere is far smaller than the wavelength, and a value for a range is a mean over photon energy. The dip is the lowest clear local minimum from 390 to 750 nm, and its place is only rough.", "The lowest plasmon is taken as the first energy at which ε₁ rises through zero with an ε₂ under 2, or under 5 if that zero is sharp. The strongest peak of energy loss can lie far higher. Over 8 eV ε₁ often grazes zero, so the plasmon can be many eV wide, and another zero could have counted. Its energy hasn't been tested against measurement."], "values": {"unscreened_plasma_energy_of_free_electrons_eV": 7.27, "least_unscreened_plasma_energy_over_polarisations_eV": 7.03, "polarisation_of_plasmon_and_onset": "none, as they are those of the mean ε", "lowest_plasmon_eV": 12.63, "interband_onset_eV": null, "reflectance_percent": {"450 nm": 57, "550 nm": 49, "633 nm": 56, "650 nm": 58}, "permittivity_at_633_nm": {"ε1": -5.2, "ε2": 11}, "dip_in_reflectance": {"wavelength_nm": 540, "reflectance_percent": 49}, "interband_ε2": {"0.5 eV": 57, "0.75 eV": 33, "1 eV": 17, "1.25 eV": 8.8, "1.5 eV": 6.7, "2 eV": 11, "3 eV": 15, "5 eV": 5.9}, "plasmonic_quality_−ε1/ε2_at_633_nm": 0.47, "colour_CIELAB": {"L*": 77, "a*": 7, "b*": -6, "C*": 9}, "sunlight_absorbed_by_an_opaque_piece_percent": 28, "daylight_through_a_10_nm_film_percent": 33, "width_of_hyperbolic_range_eV": 0.0, "absorption_of_a_small_sphere_in_water_um2_per_um3": {"400 to 700 nm": 18, "700 to 1350 nm": 4.0}, "mean_interband_ε2_from_800_to_2500_nm": 21}, "structure": {"cell": {"a": 4.429, "c": 6.339}, "sites": [["Ni", "1a", 0, 0, 0], ["Pt", "1d", 0.5, 0.5, 0.5], ["In", "4i", 0, 0.5, 0.2386]], "relaxed_in": "r²SCAN", "starting_structure": "a calculated one from the Alexandria database"}, "ground_state": {"method": "r²SCAN", "program": "dft", "energy_above_hull_meV_per_atom": 13, "magnetic_order": "none"}, "notes_on_the_results": {"notes": ["The free electrons' plasma energy is 7.27 eV (7.4 across c and 7.0 along c). With the transitions between bands, the lowest plasmon lies at 12.63 eV, where the mean ε₁ rises through zero and ε₂, with the free electrons' part, is 0.88.", "Up to 8 eV, the mean ε₂ of the transitions between bands has a local peak of 18 at 2.8 eV. It is already over 1 at 0.3 eV, the lowest energy that is looked at, so no onset is given. A clear window, in which it stays under 1 just above the plasmon, is looked for only where the plasmon lies under 5 eV.", "Between 0.5 and 5 eV, a small sphere of it in water absorbs with its most prominent peak at 2.15 eV, where its cross-section for each volume is 19 μm² per μm³ and ε is −2.9 + 11i. By 5 eV that cross-section has risen further, to 88. The sphere's plasmon needs ε₁ near −3.5 and a small ε₂."]}, "run_times": {"this_property": ["r²SCAN single point with independent-particle optics (6 atoms, 490 k-points, 245-point k-mesh for the optics, 92 bands, k·p interpolation between the k-points): 47 s on 4 vCPUs (AMD EPYC)."]}}